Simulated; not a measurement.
{"formula": "V7Ru", "space_group": "Im-3m", "property": "Mössbauer parameters", "of": {"nucleus": "99Ru"}, "method": {"name": "r²SCAN", "program": "dft", "known_error": "In our tests its isomer shifts missed 11 measured ones by 0.06 mm/s on average, of a range of 1.9."}, "notes": ["The parameters are for atoms at rest. Velocities are for the γ ray of 89.4 keV.", "The hyperfine field rests on the calculated magnetic order, leaves out its orbital and dipolar parts, which can be as large, and isn't given as a value. In our tests on two oxides, with parallel spins, it was 0.9 and 2.9 times the measured one.", "The isomer shift is against Ru metal, from the density at the nucleus by a straight line that is fitted to the measured shifts of 11 sites. Four of those are complex ions, which we calculated in salts of our own choice."], "caution": "The crystal's structure or ground state is in some doubt; see the notes after the results.", "values": {"sites": {"Ru": {"isomer_shift_mm_per_s": 0.31, "quadrupole_coupling_mm_per_s": 0, "contact_hyperfine_field_T": null}}}, "structure": {"cell": {"a": 5.952}, "sites": [["V", "6b", 0, 0.5, 0.5], ["V", "8c", 0.25, 0.25, 0.25], ["Ru", "2a", 0, 0, 0]], "relaxed_in": "r²SCAN", "starting_structure": "a calculated one, made by putting other elements into a structure from the Materials Project or the Crystallography Open Database and relaxing it with the learned potential PET-OMat"}, "ground_state": {"method": "r²SCAN", "program": "dft", "energy_above_hull_meV_per_atom": 15, "magnetic_order": "ferromagnetic", "kind_of_order_is_decided_in_this_method": false}, "notes_on_the_results": {"notes": ["At Ru the calculation gives a contact hyperfine field of −2.0 T, counted as positive along the crystal's net spin moment.", "By Löwdin's projections, Ru's d orbitals hold 7.34 electrons. These counts move charge from anions to cations, so they compare only between sites with like neighbours, and to about 0.03 electron.", "The remaining notes are on the crystal's structure and ground state.", "The crystal lies 15 meV per atom above another structure of this formula, one from Alexandria in space group I4/mmm.", "The magnetic order is undecided, since the lowest states are too close to rank with confidence. DFT often gives a metal weak moments that the real one lacks, so this one's may not be real."]}, "run_times": {"this_property": ["r²SCAN single point with electric field gradients (8 atoms, 16×16×16 k-mesh, spin-polarised): 36 s on 16 vCPUs (AMD EPYC).", "r²SCAN single point with electric field gradients (8 atoms, 13×13×13 k-mesh, spin-polarised): 34 s on 4 vCPUs (AMD EPYC).", "r²SCAN single point (8 atoms, 10×10×10 k-mesh, spin-polarised): 25 s on 4 vCPUs (AMD EPYC).", "Together these used 14 vCPU-minutes."]}}